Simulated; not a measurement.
{"formula": "LuNi2Si2", "space_group": "I4/mmm", "property": "relaxed structure and formation energy", "method": {"name": "r²SCAN", "program": "dft", "known_error": "On alloys and other crystals with few anions or none in our tests, it missed measured formation enthalpies by 0.05 eV per atom and volumes by 1.5% on average. Its competing phases and elements may have used one too. Put on one zero, their energies agreed within 0.13 meV per atom in nine of ten, but about one magnetic run in fifty ended in another state."}, "notes": ["A learned potential took the relaxation's first steps, and DFT finished it. No distortion of lower symmetry was looked for, except any that an order of spins or orbitals brings, so the crystal may be unstable against one.", "The hull is built from a list of measured and predicted phases of these elements, in the same method. Most of those were relaxed by a learned potential and then loosely by DFT, which in a few left the potential's cell as it was.", "In our tests the cohesive energies of 22 transition metals missed by 0.4 eV per atom on average, and a compound carries its elements' errors in proportion.", "The states at the Fermi level are averaged over about 0.1 eV.", "The formation energy is relative to hcp Lu (ferromagnetic in r²SCAN, unlike the real metal; the moments lower it by about 25 meV per atom), ferromagnetic fcc Ni and diamond Si.", "Our list of phases has no other structure of this formula, so none was compared."], "values": {"formation_energy_eV_per_atom": -0.845, "energy_above_hull_meV_per_atom": 0, "cohesive_energy_eV_per_atom": 5.44, "band_gap_eV": 0.0, "states_at_fermi_level_per_eV_per_atom": 0.6, "unenhanced_sommerfeld_coefficient_mJ_per_K2_per_mol_of_atoms": 1.41, "density_g_per_cm3": 8.12, "volume_Å3_per_atom": 14.25, "magnetic_order": "none", "dimensions_of_bonding": 3, "is_polar": false, "nearest_neighbours_Å": {"Ni–Si": 2.27, "Lu–Si": 2.99}, "neighbours": {"Lu": "8 Si at 2.99 Å and 8 Ni at 3.06 Å [2 more Si at 3.54 Å]", "Ni": "4 Si at 2.27 Å, 4 Ni at 2.75 Å and 4 Lu at 3.06 Å", "Si": "4 Ni at 2.27 Å, 1 Si at 2.37 Å and 4 Lu at 2.99 Å [1 more Lu at 3.54 Å]"}, "shortest_distances_of_other_pairs_Å": {"Lu–Lu": 3.88}, "lowest_mixture_of_other_formulas": [{"formula": "LuNi3Si2", "space_group": "C2/m", "share_of_atoms": 0.6, "formation_energy_eV_per_atom": -0.772, "structure_is_by_analogy": true}, {"formula": "LuNiSi2", "space_group": "Cmcm", "share_of_atoms": 0.4, "formation_energy_eV_per_atom": -0.815, "structure_is_from": "the Materials Project"}], "energy_above_that_mixture_meV_per_atom": -56}, "structure": {"cell": {"a": 3.884, "c": 9.451}, "sites": [["Lu", "2a", 0, 0, 0], ["Ni", "4d", 0, 0.5, 0.25], ["Si", "4e", 0, 0, 0.3747]], "relaxed_in": "r²SCAN", "before_relaxation": {"source": "a calculated one from the Materials Project", "space_group": "I4/mmm", "cell": {"a": 3.887, "c": 9.43}, "sites": [["Lu", "2a", 0, 0, 0], ["Ni", "4d", 0, 0.5, 0.25], ["Si", "4e", 0, 0, 0.3749]]}}, "measured": ["Measured at an unlisted temperature: a = 3.905 Å and c = 9.495 Å (Bodak et al., Inorganic Materials (USSR) 2, 1861, 1966; COD 1537827). The relaxed volume is 1.5% smaller. Only the cell is compared, since that entry's coordinates are uncertain."], "notes_on_the_results": {"notes": ["The relaxed crystal is itself among the listed phases, one from the Materials Project, and the Materials Project or the COD lists a sample in its space group.", "No lower state came from starting with parallel or opposed spins."]}, "run_times": {"relaxation_and_ground_state": ["r²SCAN single point, 11 runs: from 6 s (5 atoms, 512 k-points, light settings) to 16 s (10 atoms, 256 k-points, spin-polarised, light settings) on 4 vCPUs (AMD EPYC), summing to 2.0 min.", "r²SCAN relaxation, 2 runs (5 atoms): 8 s (512 k-points, 5 steps) and 17 s (1,200 k-points, 6 steps) on 4 vCPUs (AMD EPYC).", "r²SCAN single point with band energies (5 atoms, 600 k-points, bands at 284 k-points): 11 s on 4 vCPUs (AMD EPYC).", "Together these used 10 vCPU-minutes."]}}